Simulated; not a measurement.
{"formula": "K2MgCoF6", "space_group": "P4/mmm", "property": "refractive index and optical absorption", "method": {"name": "r²SCAN+U by independent particles, moved to HSE06's gap, without excitons, local fields, phonons or spin–orbit coupling", "program": "dft", "known_error": "We have no test on magnets, and in our tests on 54 other crystals with direct gaps over 1.2 eV, it missed the refractive index measured below the gap by 3% on average."}, "notes": ["In a magnet one shift for all transitions is crude, and those within an ion's own shell, which colour many such crystals, are missing.", "The onsets share the error of HSE06's gap. In our tests on 44 magnetic insulators of 3d metals, HSE06 missed the measured gap, mostly an edge of absorption, by 0.7 eV on average, and was usually too wide.", "The remaining notes are on the crystal's structure and ground state.", "In our tests on five chlorides and bromides, the gap in r²SCAN with a U was up to 1.5 eV too narrow. We have tested no fluoride, whose gap may be several eV too narrow.", "r²SCAN+U can choose the wrong magnetic order, or give one to a crystal that really has none."], "structure": {"cell": {"a": 4.026, "c": 8.048}, "sites": [["K", "2g", 0, 0, 0.2497], ["Mg", "1c", 0.5, 0.5, 0], ["Co", "1d", 0.5, 0.5, 0.5], ["F", "2e", 0, 0.5, 0.5], ["F", "2f", 0, 0.5, 0], ["F", "2h", 0.5, 0.5, 0.2455]], "relaxed_in": "r²SCAN+U (U = 2.3 eV on Co)", "starting_structure": "a calculated one, made by putting other elements into a structure from the Materials Project or the Crystallography Open Database and relaxing it with the learned potential PET-OMat"}, "values": {"refractive_index_at_long_wavelengths": 1.46, "electronic_permittivity": 2.12, "refractive_index_at_589_nm": 1.46, "refractive_index_at_589_nm_by_polarisation": {"across c": 1.47, "along c": 1.46}, "birefringence_at_long_wavelengths": 0.01, "birefringence_at_589_nm": 0.011, "abbe_number": 94, "onset_of_direct_absorption_at_1_per_μm_eV": 6.49, "onset_above_band_gap_eV": 1.38, "onset_of_direct_absorption_at_10_per_μm_eV": 7.41, "direct_absorption_at_589_nm_per_μm": 0, "efficiency_of_an_ideal_solar_cell_0.5_μm_thick_by_direct_absorption_percent": 0.0}, "ground_state": {"method": "r²SCAN+U", "program": "dft", "energy_above_hull_meV_per_atom": 2, "magnetic_order": "antiferromagnetic"}, "notes_on_the_results": {"notes": ["Every transition is moved up by 1.20 eV, which makes the least direct gap 5.11 eV, as in HSE06. That is also its band gap.", "The transition across r²SCAN+U's least direct gap is forbidden or nearly so: its Kane energy 2|p|²/m is under 0.01 eV. No transition at that point up to 3.0 eV higher has a mean Kane energy of 1 eV.", "Direct absorption that is under 1 per μm, but can still matter in a thick piece, begins at the least direct gap of 5.11 eV.", "Some polarisation reaches 1 per μm at 6.21 eV, and each has done so by 6.68 eV. But they don't all reach it at once until 7.62 eV. By axis, it is first reached at 6.46 eV across c and 6.23 eV along c.", "Up to 12 eV, the mean ε₂, smoothed by 0.1 eV, has peaks of 0.99 at 7.5 eV and 1.0 at 11.2 eV."]}, "run_times": {"this_property": ["HSE06 single point with band energies (20 atoms, 30 k-points, bands at 6 k-points, spin-polarised): 92 s on 16 vCPUs (Intel Xeon).", "r²SCAN+U single point with independent-particle optics (20 atoms, 135 k-points, 155 bands, k·p interpolation between the k-points, spin-polarised): 86 s on 16 vCPUs (Intel Xeon).", "r²SCAN+U single point with independent-particle optics (20 atoms, 135 k-points, 1 k-point for the optics, 44 empty bands, spin-polarised): 62 s on 16 vCPUs (Intel Xeon).", "Together these used 64 vCPU-minutes."]}}